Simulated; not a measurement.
{"material": "amorphous Zn₅₄In₄₆ oxide", "nominal_atomic_percent": {"In": 20.63, "O": 55.16, "Zn": 24.22}, "how_its_cells_were_made": "The learned potential PET-MAD-S 1.6 cooled 6 melts of about 97 atoms (starting temperature 2900 to 3100 K) at 63 to 610 K/ps, with its pressure corrected to DFT's, to 45% of their starting temperature, and then to 300 K in a few ps. VASP, in r²SCAN+rVV10 without spin, then relaxed each glass's atoms and volume at 0 K. Springs kept the hot anions from pairing. So fast a quench leaves more disorder than a real glass has, and the composition may really crystallise or unmix.", "cell": "Number 6 of 6. One cell's values scatter about the glass's.", "atoms_in_the_cell": {"In": 20, "O": 53, "Zn": 23}, "structure": {"method": "A learned potential's quench, last relaxed in r²SCAN+rVV10 by our DFT code.", "cubic_cell_side_angstrom": 10.723, "positions_angstrom": {"In": [[3.7, 2.38, 2.28], [1.11, 2.13, 4.37], [6.83, 9.58, 9.91], [2.23, 5.86, 2.32], [5.89, 1.48, 10.58], [6.49, 4.51, 2.62], [3.64, 7.52, 5.77], [4.12, 0.96, 7.35], [2.33, 0.9, 10.24], [4.67, 6.17, 10.59], [1.15, 7.86, 7.62], [8.09, 4.0, 10.29], [0.99, 5.32, 9.59], [7.88, 1.15, 7.78], [9.77, 4.77, 2.41], [8.75, 7.55, 4.24], [0.72, 5.49, 5.25], [0.03, 3.07, 7.49], [8.37, 1.79, 2.06], [3.02, 4.43, 7.57]], "O": [[4.33, 5.51, 6.1], [9.65, 4.57, 8.93], [9.83, 1.44, 8.43], [7.27, 0.67, 3.39], [1.54, 3.31, 8.86], [7.48, 9.86, 7.83], [1.05, 8.87, 2.35], [6.76, 2.99, 1.11], [0.1, 1.41, 6.0], [7.2, 4.46, 6.65], [1.71, 1.53, 1.43], [3.2, 7.22, 1.09], [0.69, 7.43, 9.76], [8.32, 5.37, 1.13], [5.15, 0.2, 5.71], [5.35, 3.08, 3.85], [10.15, 0.99, 3.22], [9.89, 4.3, 6.02], [5.66, 7.88, 5.48], [3.19, 5.35, 9.47], [0.21, 10.41, 0.02], [2.94, 9.65, 10.63], [5.16, 0.12, 8.95], [3.98, 2.09, 0.26], [7.98, 7.05, 7.15], [7.85, 1.67, 5.81], [4.75, 9.11, 3.16], [2.11, 3.73, 5.62], [8.32, 3.53, 3.36], [1.26, 5.76, 7.38], [7.66, 8.33, 2.6], [7.13, 6.04, 4.11], [10.67, 7.66, 5.75], [3.63, 4.41, 2.65], [2.28, 6.58, 4.28], [3.18, 8.06, 7.74], [4.49, 2.95, 7.39], [5.64, 10.22, 0.84], [8.35, 9.37, 5.24], [6.4, 5.22, 9.49], [10.28, 6.37, 3.56], [7.03, 2.53, 9.05], [5.51, 7.91, 9.61], [2.3, 0.51, 8.2], [0.74, 3.82, 3.23], [2.44, 9.21, 5.32], [5.8, 6.3, 1.66], [7.93, 0.53, 0.08], [9.65, 2.79, 0.68], [0.82, 5.07, 0.95], [10.46, 9.35, 8.03], [2.97, 1.29, 3.89], [8.26, 8.04, 10.16]], "Zn": [[8.85, 5.37, 7.36], [9.73, 1.11, 10.31], [6.0, 3.9, 8.04], [3.7, 10.28, 4.35], [1.59, 8.32, 0.54], [9.02, 8.68, 6.96], [5.86, 7.47, 3.38], [6.55, 9.92, 2.5], [8.2, 3.55, 5.26], [0.82, 3.15, 1.22], [1.12, 8.34, 4.18], [6.15, 1.6, 4.72], [3.86, 4.18, 4.69], [6.49, 9.49, 6.1], [10.01, 8.86, 9.94], [4.05, 9.09, 1.38], [6.33, 6.05, 5.95], [0.54, 0.24, 7.44], [3.99, 9.11, 9.07], [0.51, 10.66, 1.99], [7.07, 6.94, 8.83], [7.65, 7.15, 1.08], [8.98, 0.42, 4.68]]}}, "density": {"method": "The volume that VASP's r²SCAN+rVV10 gave after the learned potential's quench.", "known_error": "It was 4% from the measured density (root mean square) in 45 oxide glasses and dense films.", "g_per_cm3": 6.26}, "thermal_conductivity": {"method": "Calculated by the harmonic theory of Allen and Feldman, in r²SCAN+rVV10 without spin, by our plane-wave PAW DFT code. That relaxed the cell's atoms again at its volume, to 0.003 eV/Å, and found its force constants by perturbation theory, at 500 eV and Γ. They were interpolated to 4×4×4 wavevectors, with the long-ranged forces of the Born charges. A mode's diffusivity sums its couplings to the others by the heat flux, and we gave that sum's delta function a Gaussian's standard deviation of 0.95 meV, which is four spacings of the lower half of the modes. The modes have Bose–Einstein statistics, and the structure is frozen at every temperature. Anharmonicity, the long free paths of sound waves, any electrons' heat and a film's interfaces are left out.", "known_error": "It usually reads low, and it failed its check on films. For about 55 bulk oxide glasses at room temperature, it gave a median 0.8 of the measured value, and 0.65 to 1.1 for eight in ten. About a quarter of those were measured as diffusivities, which we multiplied by our own heat capacities. For 19 oxide and nitride films the median was 0.8 too, but that range was 0.5 to 1.6, and it predicted the changes between one laboratory's films no better than assuming none. In–Zn and In–Ga–Zn oxides read 0.45 to 0.75, and no oxide of Hf or Zr could be checked. Other temperatures are nearly unchecked, and the cold values can be much lower still, as Si₃N₄'s was at 100 K.", "at_300_k_w_per_m_k": 0.768, "along_x_y_and_z_at_300_k_w_per_m_k": [0.759, 0.785, 0.759], "by_temperature_w_per_m_k": {"100 K": 0.458, "150 K": 0.586, "200 K": 0.672, "250 K": 0.729, "300 K": 0.768, "400 K": 0.814, "500 K": 0.838, "600 K": 0.852}}, "dielectric_response": {"method": "Perturbation theory in r²SCAN+rVV10 by our DFT code, on a shifted 2×2×2 mesh, with the ions' part from the harmonic modes at Γ. One soft mode can dominate that part in a cell.", "known_error": "These weren't themselves checked against measurements. In 356 oxide cells both constants were a median 2% above those of a method in VASP, whose static constant erred by about 25% against measured oxides. That one was 1.6 to 1.8 times too high for five of nine films with much La or Zr, and only 0.4 to 0.6 of the four highest measured constants, those of Nb₂O₅, SrTa₂O₆, LaLuO₃ and a bismuth borate.", "electronic_dielectric_constant": 4.57, "static_dielectric_constant": 16.9, "mean_born_charges_e": {"In": 3.21, "O": -2.13, "Zn": 2.11}}, "notes_on_the_results": {"remarks": ["1 of the 6 melts showed Bragg peaks at first, and ended amorphous only when cooled again, faster."]}, "run_times": ["r²SCAN+rVV10 relaxation, perturbation theory with a field and Allen–Feldman sums in our DFT code (96 atoms): 602 s on 16 vCPUs (AMD EPYC)."]}